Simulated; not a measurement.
{"formula": "La2Pd3AlSn4", "space_group": "P-4m2", "property": "relaxed structure and formation energy", "method": {"name": "r²SCAN", "program": "dft", "known_error": "On alloys and other crystals with few anions or none in our tests, it missed measured formation enthalpies by 0.05 eV per atom and volumes by 1.5% on average. Its competing phases and elements may have used any of our builds. Put on one zero, their energies agreed within 0.13 meV per atom in nine of ten, but about one magnetic run in fifty ended in another state."}, "notes": ["A learned potential took the relaxation's first steps, and DFT finished it. No distortion of lower symmetry was looked for, except any that an order of spins or orbitals brings, so the crystal may be unstable against one.", "The values with spin–orbit coupling rest on a further run, with no atom moved. All the others leave it out.", "The hull is built from a list of measured and predicted phases of these elements, in the same method. Most of those were relaxed by a learned potential and then loosely by DFT, which in a few left the potential's cell as it was.", "In our tests the cohesive energies of 22 transition metals missed by 0.4 eV per atom on average, and a compound carries its elements' errors in proportion.", "The states at the Fermi level are averaged over about 0.1 eV.", "A label such as Pd1 counts that element's sites, in the structure's order.", "The formation energy is relative to double hcp La, fcc Pd (ferromagnetic in r²SCAN, unlike the real metal; the moments lower that metal by about 10 meV per Pd atom), fcc Al and grey Sn.", "Our list of phases has no other structure of this formula, so none was compared.", "r²SCAN puts grey tin, the reference for Sn, about 0.1 eV per atom too far below white tin, the metal (against the real difference in Mehl et al., arXiv:2010.07168). So a metal's formation energy can be about 0.1 eV too high for each Sn atom, as our fit to measured intermetallics also finds, with a wide scatter. That changes its energy above the hull only where elemental Sn is a competing phase."], "values": {"formation_energy_eV_per_atom": -0.794, "energy_above_hull_meV_per_atom": 71, "cohesive_energy_eV_per_atom": 4.47, "band_gap_eV": 0.0, "states_at_fermi_level_per_eV_per_atom": 0.36, "unenhanced_sommerfeld_coefficient_mJ_per_K2_per_mol_of_atoms": 0.85, "density_g_per_cm3": 7.97, "volume_Å3_per_atom": 22.88, "magnetic_order": "none", "formation_energy_with_spin_orbit_eV_per_atom": -0.792, "band_gap_with_spin_orbit_eV": 0.0, "states_at_fermi_level_with_spin_orbit_per_eV_per_atom": 0.36, "dimensions_of_bonding": 3, "is_polar": false, "nearest_neighbours_Å": {"Pd–Sn": 2.62, "Al–Sn": 2.74, "La–Pd": 3.4}, "neighbours": {"La": "6 Pd (4 at 3.40 and 2 at 3.67 Å), 8 Sn (4 at 3.41 and 4 at 3.63 Å) and 2 Al at 3.67 Å", "Pd1": "4 Sn at 2.74 Å, 4 Al at 3.14 Å and 4 La at 3.67 Å", "Pd2": "5 Sn (1 at 2.62 and 4 at 2.72 Å) and 4 La at 3.40 Å", "Al": "4 Sn at 2.74 Å, 4 Pd at 3.14 Å and 4 La at 3.67 Å", "Sn1 and Sn2": "4 Pd at 2.72 Å, 4 Sn at 3.14 Å and 4 La at 3.63 Å [distorted cuboctahedron]", "Sn3": "3 Pd (1 at 2.62 and 2 at 2.74 Å), 2 Al at 2.74 Å and 4 La at 3.41 Å"}, "lowest_mixture_of_other_formulas": [{"formula": "LaPdSn2", "space_group": "Cmcm", "share_of_atoms": 0.8, "formation_energy_eV_per_atom": -0.85, "structure_is_from": "the Materials Project"}, {"formula": "PdAl", "space_group": "P2_13", "share_of_atoms": 0.2, "formation_energy_eV_per_atom": -0.926, "structure_is_from": "the Materials Project"}], "energy_above_that_mixture_meV_per_atom": 71}, "structure": {"cell": {"a": 4.445, "c": 11.581}, "sites": [["La", "2g", 0, 0.5, 0.252], ["Pd", "1a", 0, 0, 0], ["Pd", "2g", 0, 0.5, 0.635], ["Al", "1b", 0.5, 0.5, 0], ["Sn", "1c", 0.5, 0.5, 0.5], ["Sn", "1d", 0, 0, 0.5], ["Sn", "2g", 0, 0.5, 0.8612]], "relaxed_in": "r²SCAN", "before_relaxation": {"source": "a calculated one from the Alexandria database", "space_group": "P-4m2", "cell": {"a": 4.491, "c": 11.512}, "sites": [["La", "2g", 0, 0.5, 0.2513], ["Pd", "1a", 0, 0, 0], ["Pd", "2g", 0, 0.5, 0.6335], ["Al", "1b", 0.5, 0.5, 0], ["Sn", "1c", 0.5, 0.5, 0.5], ["Sn", "1d", 0, 0, 0.5], ["Sn", "2g", 0, 0.5, 0.8613]]}}, "notes_on_the_results": {"notes": ["No lower state came from starting with parallel or opposed spins."]}, "run_times": {"relaxation_and_ground_state": ["The learned potential PET-MAD, first guess at the structure, which DFT may not use (10 atoms): 15 s on 4 vCPUs (AMD EPYC).", "r²SCAN single point, 9 runs: from 18 s (10 atoms, 128 k-points, light settings) to 1.7 min (20 atoms, 64 k-points, spin-polarised, light settings) on 4 vCPUs (Intel Xeon), summing to 7.3 min.", "r²SCAN single point, 2 runs (20 atoms, 64 k-points, spin-polarised, light settings): 19 to 30 s each on 16 vCPUs.", "r²SCAN relaxation (10 atoms, 196 k-points, 6 steps): 20 s on 16 vCPUs (Intel Xeon).", "r²SCAN single point with band energies (10 atoms, 196 k-points, bands at 121 k-points): 12 s on 16 vCPUs (AMD EPYC).", "r²SCAN single point with density of states (10 atoms, 147 k-points, 1,176-point k-mesh for the density of states): 12 s on 16 vCPUs (AMD EPYC).", "r²SCAN+SOC single point with density of states (10 atoms, 147 k-points, 1,176-point k-mesh for the density of states): 30 s on 16 vCPUs (AMD EPYC).", "Together these used 63 vCPU-minutes."]}}